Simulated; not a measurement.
{"step": "SiHI* → SiH* + I*", "face": "Mo(321)", "about": "Part of a network of reactions for the thermal atomic layer deposition of Mo on itself. The slab was cut from the crystal at rev-vdW-DF2's lattice (a = 3.149 Å), and is 8.2 Å thick, with its lowest 45% of atoms held. It has narrow (110) terraces, between close-packed steps. In rev-vdW-DF2's tests of this slab with Cl, CO and an adatom, a finer k-mesh than the energies' moved an energy of adsorption by up to 0.02 eV (0.9%), a wider cell (where the site was the same) by 0.010 eV (0.5%), and more held layers by 0.007 eV (0.4%), where the percentages are of those energies' mean size.", "method": "Plane-wave PAW DFT in our DFT code. rev-vdW-DF2 made the structures and vibrations, from starts that learned potentials proposed, and r²SCAN+rVV10, optB88-vdW and RPBE are single points on those structures. optB88-vdW is close kin to rev-vdW-DF2, so their agreement shows little, and RPBE has no dispersion, so it binds large fragments too weakly. A star marks what is adsorbed. Each fragment is alone in its cell on a clean face, where a film that grows is crowded and rough. Energies are electronic, with no zero-point energy unless they say so. The slab is Mo66, with its lowest 30 atoms held, in a cell of 1.11 nm² by 25 Å, with a dipole correction. Its k-mesh is 2×2 shifted for structures and 3×3 for energies, which are extrapolated from a Gaussian smearing of 0.2 eV. Each energy had a search for lower electronic states. rev-vdW-DF2's also tested for a magnet, and the other methods have spin only where it found one. Wavenumbers are with the slab held still, so by the reduced mass the stretch of a bond to one of its atoms is too low, by up to about half where that atom is much the lighter. Reactants and products are each at their lowest found, and apart, from runs that aren't among those timed here. Atoms count as bonded within 1.22 times the sum of their covalent radii plus 0.1 Å, and hollows of different stacking aren't told apart.", "search": "The learned potential PET-MAD began 18 scans and 40 guesses with the bonds half made, and refined the lowest, which it also tried at 24 other places. Another learned potential climbed from 32 copies of the lowest tops. DFT tried 4 of the lowest paths, and a lower one may exist. Moves between sites and conformers are taken to be faster than the step. One calculator jumped between all these structures, which is the likely cause of any warning on its trajectory's energy.", "known_errors": ["Against 15 barriers of small molecules on Ru, Rh, Ir and NiAl, derived from measurements (three are those of functionals that match molecular beams, one of them RPBE), the mean absolute error was 0.41 eV (46% of the mean size) in rev-vdW-DF2, 0.50 (55%) in r²SCAN+rVV10, 0.35 (39%) in optB88-vdW and 0.16 (18%) in RPBE. On average rev-vdW-DF2 put the 7 from the gas 0.56 eV (77%) too low, the 5 splittings on the surface 0.29 eV (31%) too low and the 3 recombinations 0.28 eV (22%) too high. In rev-vdW-DF2, 29 differences between them of over 0.2 eV (0.87 on average) were 58% off, and 86% had the right sign. So rev-vdW-DF2 missed our pass mark (0.2 eV and 25%, with differences under 50% off and 85% right in sign). RPBE met it. Trends between faces are barely tested. No measured case had a halogen, a precursor or a large ligand, or was on Mo or a silicide.", "A random 162 steps were searched again on PET-MAD alone, about three times as hard and from another seed. In rev-vdW-DF2 its top was over 0.1 eV lower (about 14% of a typical barrier) in 24, and that much higher in 11. Only 10 of the lower ones were converged saddles that lead to the products, and those were at most 0.5 eV lower.", "As a test of the program alone, VASP made r²SCAN+rVV10 single points on the same structures for 1099 steps of smaller fragments without spin. Its barriers differed from our DFT code's by a mean 0.004 eV (0.6% of their mean size), and by at most 0.03."], "outcome": "The top is a saddle that was converged on DFT's forces, with a negative curvature along its mode. DFT relaxations from its two sides gave the structures before and after it. Those could stop at 0.05 eV/Å, so either may be a shelf and no true minimum. The saddle's mode hardly changes the reacting Si–I distance, so it's mainly another motion, such as a turn, a slide or an approach to the slab.", "top_above_the_reactants_eV": {"rev-vdW-DF2": 0.13, "r²SCAN+rVV10": 0.15, "optB88-vdW": 0.11, "RPBE": 0.28, "range": "0.17 eV, 101% of their mean size (0.04 eV without RPBE)"}, "reaction_energy_eV": {"rev-vdW-DF2": -2.05, "r²SCAN+rVV10": -2.23, "optB88-vdW": -1.95, "RPBE": -1.67, "range": "0.56 eV, 28% of their mean size (0.28 eV without RPBE)", "signs": "agree"}, "rates": {"about": "By transition-state theory, at kT/h over the highest in free energy of the top and the two sides, with no tunnelling, diffusion or count of equivalent paths. Where two fragments meet, a constant is per site, and is to be multiplied by both coverages. The adsorbate's atoms vibrate harmonically on a rigid slab, with imaginary modes and those under 50 cm⁻¹ raised to that, which understates the entropy of what is loosely bound.", "°C": [200, 300, 400], "forward": {"rev-vdW-DF2_zero_point_change_to_the_top_eV": -0.01, "rev-vdW-DF2_prefactor_over_the_top_at_300_°C_per_s": "1.6e+12", "log10_rate_constant_per_s": {"rev-vdW-DF2": [10.9, 11.1, 11.3], "r²SCAN+rVV10": [10.6, 10.9, 11.1], "optB88-vdW": [11.0, 11.2, 11.4], "RPBE": [9.3, 9.8, 10.2], "range": [1.7, 1.4, 1.2], "range_without_RPBE": [0.4, 0.3, 0.3]}}, "backward": {"rev-vdW-DF2_zero_point_change_to_the_top_eV": 0.01, "rev-vdW-DF2_prefactor_over_the_top_at_300_°C_per_s": "2.8e+12", "log10_rate_constant_per_s": {"rev-vdW-DF2": [-10.8, -6.7, -3.9], "r²SCAN+rVV10": [-13.0, -8.5, -5.4], "optB88-vdW": [-9.6, -5.8, -3.1], "RPBE": [-8.4, -4.8, -2.2], "range": [4.6, 3.7, 3.2], "range_without_RPBE": [3.4, 2.7, 2.3]}}}, "in_rev-vdW-DF2": {"apart": {"SiHI*": "Si to 4 Mo; H to 1 Mo", "I*": "I to 3 Mo", "SiH*": "Si to 5 Mo; H to 1 Mo"}, "along_the_path": {"before": {"eV_against_the_top_on_the_structures_mesh": -0.12, "parting_Si1–I3_Å": 2.48, "bonded": "Si to 4 Mo; H to 1 Mo"}, "top": {"eV_against_the_top_on_the_structures_mesh": 0.0, "parting_Si1–I3_Å": 2.54, "bonded": "Si to 4 Mo; H to 1 Mo"}, "after": {"eV_against_the_top_on_the_structures_mesh": -1.11, "parting_Si1–I3_Å": 4.15, "bonded": "Si to 4 Mo; H to 1 Mo; I to 5 Mo"}}, "at_the_top": {"bonds_to_the_slab_Å": {"Si1–Mo(s)": [2.47, 2.5, 2.73, 3.06], "H2–Mo(s)": [1.88]}, "own_bonds_Å": {"Si1–H2": 1.69, "Si1–I3": 2.54}, "bader_charge_e": -0.56, "bader_charges_e": {"Si1": 0.43, "H2": -0.55, "I3": -0.44}, "work_function_eV": {"clean": 4.45, "with_it": 4.7}, "d_band_centre_of_the_bonded_atoms_when_clean_eV": -0.18, "largest_move_of_a_slab_atom_Å": 0.1, "wavenumbers_cm-1": "27i 29 62 177 195 338 367 1077 1392", "structure_Å": "Si1 0.00 0.00 1.41; H2 1.61 0.29 1.81; I3 -0.06 -2.05 2.91; Mo(s) -1.16 0.37 -0.74; Mo(s) 0.83 -1.52 -0.70; Mo(s) 1.90 0.90 0.05; Mo(s) -0.18 2.73 0.05"}}, "run_times": ["a search for a fragment's poses with the learned potential PET-MAD (69 atoms): 114 s on 16 vCPUs (Intel Xeon).", "a search for a step's saddles with the learned potential PET-MAD (69 atoms): 725 s on 16 vCPUs (AMD EPYC).", "rev-vdW-DF2 search for a saddle and its ends in our DFT code, with the learned potential PET-MAD choosing the steps, 2 runs (69 atoms): 450 to 1,690 s each on 16 vCPUs (AMD EPYC).", "rev-vdW-DF2 relaxation of a slab in our DFT code (66 atoms): 29 s on 16 vCPUs (AMD EPYC).", "rev-vdW-DF2 single point on a slab in our DFT code, with a search for lower electronic states, 3 runs (66 to 69 atoms): 16 to 586 s each on 16 vCPUs (AMD EPYC).", "r²SCAN+rVV10 single point on a slab in our DFT code, with a search for lower electronic states, 2 runs (66 to 69 atoms): 117 to 166 s each on 16 vCPUs (AMD EPYC).", "optB88-vdW single point on a slab in our DFT code, with a search for lower electronic states, 2 runs (66 to 69 atoms): 36 to 52 s each on 16 vCPUs (AMD EPYC).", "RPBE single point on a slab in our DFT code, with a search for lower electronic states, 2 runs (66 to 69 atoms): 34 to 44 s each on 16 vCPUs (AMD EPYC).", "searches for saddles and their ends with a learned potential, and not DFT (69 atoms): 21 s on one shared H100.", "rev-vdW-DF2 force constants of an adsorbate by finite differences in our DFT code (69 atoms): 331 s on 16 vCPUs (Intel Xeon)."]}